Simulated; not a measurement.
{"material": "amorphous Be₂Nb₂O₇ on Si", "family": "amorphous insulators on silicon, germanium and other cubic channels", "design": {"channel": "Si", "host": "Nb", "guest": "Be", "share": 0.5, "nitrogen": 0}, "what": "one cell of amorphous Be₂Nb₂O₇", "formula": "Be20Nb20O70", "method": "Quenched from the melt with the learned potential PET-MAD, which also gave the vibrations, and relaxed with its cell in r²SCAN (our DFT code). The gap with vibrations is from one snapshot, so its difference from the gap at rest is noisy. A gap is at Γ. It passes over one filled level for every 20 anions, and up to as many empty ones that are spread over fewer than ten atoms. Our DFT code is version 0.2.0, and VASP is version 6.6.1, in our patched build r10. PET-MAD gives forces in two ways, as the gradient of its energy and by a quicker direct prediction, which needn't agree with it. This cell was quenched with the gradient, and the glasses in the method's own check against measurements with the direct forces. The optical permittivity is from r²SCAN in VASP.", "check_against_measurements": {"summary": "This method failed its check, against internal photoemission from one group on 12 channels and photoemission from seven groups on silicon. Between channels, a change in the insulator's conduction edge over the channel's valence edge was 0.68 eV off (root mean square), where 0.5 was allowed and predicting no change gives 0.70. A change of insulator was 0.69 eV off for electrons, against 0.64, and 0.87 for holes, against 0.92. Without silica, both were about twice as far off as predicting no change. Against internal photoemission, the conduction edges of insulators other than silica lay 0.5 eV too low on silicon, on average, and 0.5 eV too high on germanium. Barriers for holes were 0.7 eV too high on average, and Al₂O₃'s and HfO₂'s on silicon 0.9 to 2.3 eV too high. Nine of the alloy channels weren't compared, SiGe among them. The channel's gap, which the barrier for electrons subtracts, is unchecked, as are the density, the permittivity and the bonds.", "properties": {}}, "caveats": ["By our own rule, a cell is partly crystallised if its cations' strongest Bragg peak is over half a perfect crystal's. Glassy ones have 0.15 to 0.4 of it, and some lie between.", "The hybrid's gaps of these glasses can miss those of real films by about 2 eV either way. Silica's is 9.9 eV against a measured 8.9 (Afanas'ev and Stesmans, 2000)."], "quench_ps": 15.0, "partly_crystallised": false, "density_g_cm3": 3.51, "optical_permittivity_zz": 3.589, "gap_ev": {"r2scan": 3.702, "hse06": 4.779, "dielectric_dependent_pbe0": 5.816, "dielectric_dependent_pbe0_with_vibrations": 5.397}, "cations": {"Be": {"anions_around": 3.45, "median_bond_angstrom": 1.573}, "Nb": {"anions_around": 5.3, "median_bond_angstrom": 1.959}}, "largest_force_left_ev_angstrom": 0.047, "structure_from_learned_potential": {"lattice_angstrom": [[11.447, 0.0, 0.0], [0.0, 11.447, 0.0], [0.0, 0.0, 11.447]], "sites_fractional": [["O", 0.8933, 0.3605, 0.8157], ["Be", 0.2216, 0.4571, 0.4128], ["O", 0.4469, 0.4112, 0.6994], ["O", 0.9303, 0.6882, 0.8363], ["Be", 0.6943, 0.6275, 0.1931], ["O", 0.2384, 0.4708, 0.553], ["Be", 0.3906, 0.0892, 0.1805], ["O", 0.0953, 0.191, 0.4944], ["O", 0.7196, 0.2452, 0.689], ["Nb", 0.5682, 0.629, 0.9196], ["O", 0.4516, 0.5022, 0.919], ["Nb", 0.4797, 0.7321, 0.6163], ["O", 0.516, 0.6774, 0.7649], ["Nb", 0.4301, 0.2182, 0.4049], ["O", 0.7791, 0.8311, 0.0397], ["O", 0.0086, 0.7353, 0.0229], ["O", 0.6877, 0.0237, 0.6004], ["Nb", 0.5439, 0.0448, 0.6629], ["Be", 0.2081, 0.7442, 0.7166], ["O", 0.0908, 0.7624, 0.4233], ["O", 0.3048, 0.3332, 0.3781], ["Be", 0.3601, 0.7184, 0.086], ["Be", 0.9276, 0.2499, 0.8868], ["O", 0.1955, 0.0327, 0.6391], ["Nb", 0.9906, 0.4126, 0.0774], ["O", 0.5365, 0.344, 0.4372], ["O", 0.1225, 0.4878, 0.0323], ["O", 0.2616, 0.2334, 0.6594], ["Be", 0.1191, 0.9288, 0.6034], ["Nb", 0.7659, 0.3952, 0.7256], ["O", 0.9314, 0.557, 0.4029], ["O", 0.7999, 0.0211, 0.1669], ["Nb", 0.1623, 0.2273, 0.3396], ["O", 0.4758, 0.9024, 0.6566], ["O", 0.9154, 0.6982, 0.5852], ["Nb", 0.8403, 0.6775, 0.9906], ["O", 0.9169, 0.1235, 0.6194], ["Nb", 0.2891, 0.4701, 0.9829], ["O", 0.0313, 0.9648, 0.5059], ["Nb", 0.7606, 0.8594, 0.1981], ["O", 0.3867, 0.7251, 0.2281], ["Be", 0.2394, 0.8232, 0.9204], ["Nb", 0.5523, 0.5013, 0.3853], ["O", 0.1776, 0.7251, 0.849], ["O", 0.4705, 0.8265, 0.4395], ["O", 0.5198, 0.6065, 0.5102], ["O", 0.3243, 0.7174, 0.6472], ["Nb", 0.1767, 0.1852, 0.0665], ["Nb", 0.8114, 0.7583, 0.7112], ["O", 0.2341, 0.5749, 0.3421], ["O", 0.8678, 0.1351, 0.8599], ["O", 0.2941, 0.3234, 0.0377], ["O", 0.0766, 0.0679, 0.3079], ["Be", 0.0739, 0.7436, 0.1416], ["O", 0.433, 0.0972, 0.0433], ["O", 0.7242, 0.7002, 0.8568], ["O", 0.6571, 0.1852, 0.0556], ["O", 0.2695, 0.8127, 0.0472], ["O", 0.829, 0.6767, 0.1883], ["O", 0.0066, 0.2656, 0.9953], ["O", 0.6262, 0.7519, 0.2303], ["O", 0.1298, 0.856, 0.2092], ["O", 0.6796, 0.5362, 0.2971], ["Be", 0.5154, 0.4128, 0.8215], ["O", 0.9333, 0.4468, 0.2259], ["O", 0.477, 0.7231, 0.0041], ["Be", 0.3322, 0.5908, 0.2479], ["Nb", 0.2645, 0.0812, 0.7865], ["Be", 0.2136, 0.1473, 0.5565], ["O", 0.1121, 0.8053, 0.6462], ["O", 0.0492, 0.65, 0.2309], ["O", 0.8857, 0.5121, 0.0043], ["O", 0.6776, 0.7573, 0.6297], ["O", 0.843, 0.9135, 0.7375], ["O", 0.8876, 0.8702, 0.311], ["Be", 0.0512, 0.7141, 0.8943], ["Nb", 0.4794, 0.8451, 0.2851], ["Be", 0.0064, 0.0981, 0.5275], ["Nb", 0.2905, 0.3955, 0.6809], ["O", 0.7413, 0.2187, 0.3044], ["O", 0.2886, 0.1282, 0.437], ["O", 0.3659, 0.9548, 0.2171], ["O", 0.4413, 0.5114, 0.2781], ["O", 0.4965, 0.1509, 0.2692], ["O", 0.1904, 0.1772, 0.8919], ["O", 0.1763, 0.0295, 0.0747], ["O", 0.619, 0.9574, 0.259], ["O", 0.6803, 0.6054, 0.0478], ["Be", 0.1291, 0.6583, 0.3387], ["Be", 0.9852, 0.4453, 0.3513], ["Be", 0.8815, 0.5778, 0.5235], ["Nb", 0.0418, 0.9124, 0.3394], ["O", 0.426, 0.1052, 0.7898], ["O", 0.8104, 0.4926, 0.6028], ["O", 0.2552, 0.9377, 0.8501], ["O", 0.634, 0.0615, 0.8171], ["O", 0.2781, 0.1731, 0.2077], ["O", 0.2325, 0.4591, 0.8221], ["Be", 0.0382, 0.75, 0.5487], ["Be", 0.2408, 0.9144, 0.1359], ["O", 0.6463, 0.4678, 0.8137], ["O", 0.3143, 0.5824, 0.0986], ["Be", 0.9249, 0.6042, 0.2649], ["Nb", 0.6753, 0.1221, 0.2108], ["Nb", 0.544, 0.15, 0.939], ["Nb", 0.8048, 0.0846, 0.7221], ["O", 0.0997, 0.3838, 0.3799], ["O", 0.4841, 0.1435, 0.5437], ["O", 0.088, 0.2706, 0.1869], ["O", 0.515, 0.293, 0.8889]]}, "structure_after_r2scan": {"lattice_angstrom": [[11.397, 0.09, 0.235], [0.09, 11.534, 0.107], [0.235, 0.107, 11.373]], "sites_fractional": [["O", 0.8962, 0.3568, 0.8288], ["Be", 0.2206, 0.4545, 0.4128], ["O", 0.451, 0.4136, 0.6977], ["O", 0.9356, 0.691, 0.8375], ["Be", 0.6931, 0.6268, 0.1931], ["O", 0.2443, 0.4678, 0.5522], ["Be", 0.3848, 0.0869, 0.1776], ["O", 0.0944, 0.1917, 0.4978], ["O", 0.726, 0.2482, 0.7005], ["Nb", 0.5698, 0.6257, 0.9193], ["O", 0.4498, 0.5017, 0.9202], ["Nb", 0.4885, 0.7315, 0.6143], ["O", 0.5222, 0.6765, 0.7648], ["Nb", 0.4291, 0.2172, 0.3986], ["O", 0.7737, 0.8313, 0.0387], ["O", 0.0069, 0.7394, 0.0233], ["O", 0.6988, 0.0306, 0.5972], ["Nb", 0.5501, 0.0434, 0.6552], ["Be", 0.2141, 0.7446, 0.7158], ["O", 0.0916, 0.767, 0.4209], ["O", 0.3029, 0.3327, 0.3695], ["Be", 0.3548, 0.716, 0.0859], ["Be", 0.9307, 0.2434, 0.8948], ["O", 0.1929, 0.0349, 0.6409], ["Nb", 0.9849, 0.4109, 0.0788], ["O", 0.5312, 0.3416, 0.4323], ["O", 0.1167, 0.4865, 0.0331], ["O", 0.2662, 0.2333, 0.6556], ["Be", 0.1214, 0.9306, 0.6048], ["Nb", 0.7732, 0.3942, 0.736], ["O", 0.9329, 0.5625, 0.405], ["O", 0.7999, 0.0163, 0.1618], ["Nb", 0.1593, 0.2304, 0.3403], ["O", 0.4866, 0.9003, 0.6516], ["O", 0.925, 0.6983, 0.5891], ["Nb", 0.8409, 0.6799, 0.9923], ["O", 0.9187, 0.1231, 0.6242], ["Nb", 0.287, 0.4702, 0.9845], ["O", 0.0323, 0.9636, 0.51], ["Nb", 0.7582, 0.8576, 0.2002], ["O", 0.3799, 0.7249, 0.2275], ["Be", 0.2399, 0.8234, 0.9194], ["Nb", 0.5539, 0.4991, 0.3853], ["O", 0.1823, 0.7261, 0.8497], ["O", 0.4636, 0.823, 0.4377], ["O", 0.5322, 0.6058, 0.5109], ["O", 0.3322, 0.7158, 0.6477], ["Nb", 0.1731, 0.1871, 0.0658], ["Nb", 0.8148, 0.7593, 0.7121], ["O", 0.2276, 0.5738, 0.3437], ["O", 0.8733, 0.1307, 0.866], ["O", 0.2919, 0.3228, 0.0372], ["O", 0.0668, 0.0718, 0.3121], ["Be", 0.0734, 0.7506, 0.1395], ["O", 0.4254, 0.0968, 0.0382], ["O", 0.7267, 0.6979, 0.8564], ["O", 0.6539, 0.1798, 0.0445], ["O", 0.2643, 0.8114, 0.0479], ["O", 0.8283, 0.678, 0.188], ["O", 0.0054, 0.2593, 0.0036], ["O", 0.6227, 0.7486, 0.234], ["O", 0.1203, 0.864, 0.2058], ["O", 0.6827, 0.5279, 0.2916], ["Be", 0.5147, 0.4145, 0.8213], ["O", 0.9359, 0.4539, 0.2293], ["O", 0.4731, 0.7197, 0.0022], ["Be", 0.329, 0.5909, 0.2495], ["Nb", 0.2661, 0.0816, 0.7841], ["Be", 0.2132, 0.149, 0.5573], ["O", 0.1196, 0.8061, 0.6453], ["O", 0.05, 0.6565, 0.2298], ["O", 0.883, 0.5146, 0.0067], ["O", 0.6858, 0.7603, 0.627], ["O", 0.8446, 0.9123, 0.7413], ["O", 0.8793, 0.8705, 0.3163], ["Be", 0.0538, 0.7169, 0.8949], ["Nb", 0.473, 0.8414, 0.282], ["Be", 0.0074, 0.096, 0.5283], ["Nb", 0.2953, 0.3936, 0.681], ["O", 0.7305, 0.2133, 0.2949], ["O", 0.2884, 0.1292, 0.4355], ["O", 0.3599, 0.9532, 0.2132], ["O", 0.4415, 0.5177, 0.2838], ["O", 0.4909, 0.1488, 0.259], ["O", 0.1914, 0.1797, 0.8892], ["O", 0.1749, 0.0327, 0.0721], ["O", 0.6134, 0.9544, 0.2529], ["O", 0.6783, 0.6075, 0.0505], ["Be", 0.1246, 0.6604, 0.3389], ["Be", 0.986, 0.4505, 0.3543], ["Be", 0.8893, 0.581, 0.5303], ["Nb", 0.0336, 0.9164, 0.3406], ["O", 0.4285, 0.1046, 0.7822], ["O", 0.8223, 0.4939, 0.6137], ["O", 0.2576, 0.9387, 0.8503], ["O", 0.6349, 0.0576, 0.8139], ["O", 0.2718, 0.1706, 0.2072], ["O", 0.2345, 0.4576, 0.8235], ["Be", 0.0456, 0.7542, 0.55], ["Be", 0.2376, 0.9163, 0.1339], ["O", 0.6472, 0.4674, 0.821], ["O", 0.3095, 0.5807, 0.1011], ["Be", 0.9263, 0.6083, 0.2644], ["Nb", 0.671, 0.1176, 0.2012], ["Nb", 0.5397, 0.1491, 0.9325], ["Nb", 0.8071, 0.082, 0.7319], ["O", 0.0973, 0.3854, 0.3849], ["O", 0.4878, 0.1356, 0.5325], ["O", 0.0838, 0.2743, 0.1917], ["O", 0.5087, 0.2923, 0.8835]]}, "run_times": ["r²SCAN and HSE06 on the channel's crystal in our DFT code (8 atoms): 26 s on 16 vCPUs (Intel Xeon).", "melt and quench of the insulator on the channel with PET-MAD, 10 runs (225 atoms): 705 to 1,757 s each on 16 vCPUs (AMD EPYC, Intel Xeon).", "r²SCAN relaxation of the stack in our DFT code, 10 runs (225 atoms): 147 to 414 s each on 16 vCPUs (AMD EPYC, Intel Xeon).", "melt, quench and vibrations of the glass with PET-MAD, on its energy's gradient, 6 runs (110 atoms): 6,662 to 7,071 s each on 4 vCPUs (AMD EPYC).", "r²SCAN relaxation of the glass in our DFT code, 6 runs (110 atoms): 147 to 1,696 s each on 16 vCPUs (AMD EPYC, Intel Xeon).", "levels of the glass in our DFT code, once with HSE06 and twice with dielectric-dependent PBE0, 6 runs (110 atoms): 192 to 618 s each on 16 vCPUs (AMD EPYC)."]}